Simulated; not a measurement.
{"formula": "SnP", "space_group": "P4/mmm", "property": "orbital make-up of the electronic states", "method": {"name": "r²SCAN, with Löwdin's projections of the states", "program": "our DFT code", "known_error": "In our tests on 61 crystals, our DFT code and VASP agreed within 0.05 eV on a centre and 1 point on a share nine times in ten, but another choice of orbitals often changes a share by 10 to 60% of itself, and typically moves a centre by 0.1 eV, or by 0.3 for an early metal's d and 0.7 for a metal's p."}, "notes": ["Our DFT code projects the states on free atoms' orbitals, made orthogonal by Löwdin's method, and our own script averages over energy, so counts and shares are approximate.", "A shell's centre is the mean energy of the middle 80% of its filled states, over all its element's atoms, and its marks are the means around their 10% and 90% points. Its count includes its share of the bonds, so a formally empty shell has one too.", "Energies are from the Fermi level, and states are counted down to −17 eV. A shell may have gaps between its marks, so its centre is a mean and needn't be a level. Weight in a distant band can pull a mark far out, and the centre too.", "Densities of states are of both spins, and are converged to about 5%, except beside narrow peaks and in dips. Those at the Fermi level are averaged over about 0.1 eV, so beside a steep edge they take in its tail.", "The rest of the states lies in shells that aren't named, such as most elements' outer s, or in no orbital, as between the atoms.", "These states are calculated without spin–orbit coupling, which would split Sn 5p."], "caution": "The crystal's structure or ground state is in some doubt; see the notes after the results.", "structure": {"cell": {"a": 3.926, "c": 5.971}, "sites": [["Sn", "2g", 0, 0, 0.2458], ["P", "2h", 0.5, 0.5, 0.3187]], "relaxed_in": "r²SCAN", "starting_structure": "a calculated one from the Alexandria database"}, "values": {"filled_shells": {"Sn 5s": {"electrons_per_atom": 1.5, "centre_eV": -6.84, "lower_mark_eV": -10.3, "upper_mark_eV": -1.9}, "Sn 5p": {"electrons_per_atom": 2.2, "centre_eV": -3.76, "lower_mark_eV": null, "upper_mark_eV": -0.7}, "P 3p": {"electrons_per_atom": 3.5, "centre_eV": -3.56, "lower_mark_eV": -8.3, "upper_mark_eV": -0.7}}, "states_at_the_fermi_level_per_eV_per_atom": 0.24, "mean_states_per_eV_per_atom_in_ranges_from_the_fermi_level": {"−1.5 to 0 eV": 0.49, "−0.3 to 0 eV": 0.39, "0 to 0.3 eV": 0.21, "0 to 1.5 eV": 0.21}, "shares_at_the_fermi_level_percent": {"P 3p": 49, "Sn 5p": 32, "Sn 5s": 13, "the rest": 6}, "states_at_the_fermi_level_per_eV_per_atom_of_its_element": {"Sn 5s": 0.065, "Sn 5p": 0.15, "P 3p": 0.24}}, "ground_state": {"method": "r²SCAN", "program": "our DFT code", "energy_above_hull_meV_per_atom": 58, "magnetic_order": "none"}, "notes_on_the_results": {"notes": ["Part of Sn 5p lies far down, among the s bands, which pull its lower mark down to −10.2 eV, so that isn't given as a value.", "Within 1.5 eV of the Fermi level the density of states, per eV and atom and averaged over about 0.1 eV, is highest (0.54) at −0.35 eV. Within 1.5 eV of the Fermi level it is lowest (0.14) at +0.65 eV.", "The remaining notes are on the crystal's structure and ground state.", "The crystal lies 58 meV per atom above another structure of this formula, one from our own calculations in space group P-3.", "Another structure of this formula, a measured one (COD 4343767) in space group I4mm, lies 17 meV per atom below the crystal."]}, "run_times": {"this_property": ["Our DFT code, r²SCAN single point with density of states (4 atoms, 486 k-points, 3,179-point k-mesh for the density of states): 24 s on 4 vCPUs (Intel Xeon)."]}}